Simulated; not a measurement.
{"material": "anatase TiO₂ with 1 In for Ti and 1 Ta for Ti in 16 formula units, in the lowest arrangement found, stress-free", "wanted": "its permittivity, soft modes and gap, as a capacitor's dielectric", "series": ["anatase TiO₂ with 1 M for Ti and 1 Ta for Ti in 16 formula units, in the lowest arrangement found, stress-free: M changes", "anatase TiO₂ with n times 1 In for Ti and 1 Ta for Ti, in the lowest arrangement found, stress-free: the share changes", "anatase TiO₂ with 1 In for Ti in 16 formula units, made neutral, in the lowest arrangement found, stress-free: what makes it neutral changes", "anatase TiO₂ with 1 In for Ti and 1 M for Ti in 16 formula units, in the lowest arrangement found, stress-free: M changes"], "method": "Plane-wave PAW DFT in VASP 6.6.1 (a patched build, r10), at 0 K and without spin, in a neutral periodic cell, Ti₁₄InTaO₃₂. It has a cutoff of 600 eV, mostly the GW potentials, a correction for Pulay stress, and 4 k-points, moved a quarter of a step off Γ. The learned potential PET-MAD relaxed all 5 distinct arrangements of the added and missing atoms. It then searched for distortions from 184 shaken starts, and PBEsol relaxed its lowest 6 minima and went on from the lowest. The arrangements had two searches, of which the second and longer favoured symmetric ones, and replaced the first only if PBEsol put it 3 meV per formula unit lower. As the cell repeats, its added In and Ta atoms form endless rows of sites under 4 Å apart. Each functional relaxed the atoms and the lattice itself, and went on downhill wherever a vibration at Γ was unstable, alone or with a strain, whose stiffness was taken from the learned potential. So only distortions with this cell's period were tried. Force constants are by central differences: along all 141 directions in PBEsol, and along the soft and polar ones (23 in r²SCAN+rVV10 and 25 in the LDA) in the others, with PBEsol's between the rest. Optical permittivities and Born charges are by perturbation theory, which VASP doesn't have for meta-GGAs. So each permittivity that is labelled r²SCAN+rVV10 has that functional's structure and forces, but PBEsol's optical part and Born charges on that structure. For fields of 1 MV/cm, the atoms are relaxed at fixed strain under the field's forces on their zero-field Born charges, with the symmetry that the field leaves. Gaps are on a finer mesh through Γ. A hybrid's is for the r²SCAN+rVV10 structure, as PBEsol's gap there plus the hybrid's change from it on a coarse mesh. The dielectric-dependent hybrid is PBE0 with its share of exact exchange set to 1 over PBEsol's mean optical permittivity there.", "definitions": "Permittivities are relative and at fixed strain, for one domain with classical ions at 0 K, and have no part from moving walls, hopping defects or carriers. a, b and c are the conventional axes of the ideal anatase structure, as this cell deforms them. Where it shears them, values along a, b and c are along the three perpendicular directions that lie nearest to them. A mean is a third of the trace. A numerical range is for every force constant being 0.1 eV/Å² stiffer or softer, and a permittivity is given as over a value where a direction that carries a dipole is too flat to resolve. The permittivity between two fields is the change in electric displacement over the change in field, each applied to the relaxed cell. An axis's soft mode is the lowest transverse vibration that gives at least a tenth of the ions' permittivity along it, or else the one that gives most. Where several give about a tenth, a slight change in the forces can change which that is. A negative frequency is an imaginary one. A polar distortion is one that allows a polarisation which the ions on their ideal sites wouldn't, and may be only a dopant's off-centring. Shifts are from the nearest ideal sites, less the anions' mean shift. Their polarisation has no part from the electrons, and includes that of the atoms that move around a dopant or vacancy, which isn't ferroelectricity. Space groups hold within 0.012 Å, and coordinations are Hoppe's effective ones. A cell's framework is the bonds of the cations on Ti's sites, up to 1.3 times each one's mean length. The cell counts as its phase while it keeps most of the ideal framework's bonds, gains few others, and keeps roughly its shape, so it may be tilted, distorted, or rebuilt around a dopant.", "known_errors": ["Against measurements, where the first method is judged by marks that were set beforehand. In these checks alone, a cell with any polar distortion counts as having a 1/ε of 0, since none of the measured crystals is ferroelectric.", "1/ε of rutile, anatase, SnO₂ and GeO₂ at room temperature, in r²SCAN+rVV10, PBEsol and the LDA: 7 values are off by a mean 27%, 31% and 21%, or with signs −23%, −31% and −19% (mark 20%). That misses.", "1/ε of rutile, titanates and BaZrO₃ under 50 K, in r²SCAN+rVV10, PBEsol and the LDA: 6 values are off by a mean 32%, 49% and 31%, or with signs −27%, −49% and −2.7% (mark 20%). That misses.", "1/ε between undoped oxides or their axes, in r²SCAN+rVV10, PBEsol and the LDA: 20 changes are off by 23%, 24% and 26% of their mean size (mark 50%); the sign is right in 20, 20 and 20 of 20 (mark 80%). That passes. Scored again afterwards, with each polar cell's own permittivity: 20 changes are off by 24%, 26% and 26% of their mean size; the sign is right in 20, 19 and 20 of 20.", "1/ε with doping or alloying, in rutile, perovskites and MgO, where Al in rutile has only a sign, in r²SCAN+rVV10, PBEsol and the LDA: 7 changes are off by 132%, 122% and 136% of their mean size (mark 50%); the sign is right in 8, 5 and 7 of 10 (mark 80%). That misses. Scored again afterwards, with each polar cell's own permittivity: 7 changes are off by 62%, 72% and 63% of their mean size; the sign is right in 8, 6 and 7 of 10.", "SrTiO₃'s permittivity between ±1 MV/cm at room temperature, from a fit that is probably extrapolated, and which of two directions in rutile a field lowers more, in r²SCAN+rVV10, PBEsol and the LDA: 1 value is off by 39%, 54% and 17%, or with signs 39%, 54% and 17% (mark 30%); the sign is right in 1, 1 and 1 of 1 (mark 100%). That misses.", "Undoped oxides' soft modes at room temperature, in r²SCAN+rVV10, PBEsol and the LDA: 11 values are off by a mean 17%, 27% and 15%, or with signs −14%, −27% and −9% (mark 15%). That misses.", "Undoped oxides' lattice constants at room temperature, in r²SCAN+rVV10, PBEsol and the LDA: 12 values are off by a mean 0.2%, 0.3% and 1.2%, or with signs −0.2%, −0.3% and −1.2% (mark 0.5%). That passes.", "Undoped oxides' optical permittivity, which for the first method is PBEsol's on its structure, in r²SCAN+rVV10, PBEsol and the LDA: 7 values are off by a mean 15%, 16% and 15%, or with signs 15%, 16% and 15% (mark 10%). That misses.", "Undoped oxides' gaps, mostly optical ones, in HSE06, the dielectric-dependent hybrid, r²SCAN+rVV10, PBEsol and the LDA: 18 values are off by a mean 8%, 6%, 29%, 42% and 40%, or with signs −2.6%, 3.0%, −29%, −42% and −40% (mark 10%); 11 changes are off by 38%, 20%, 38%, 48% and 43% of their mean size (mark 50%); the sign is right in 10, 11, 10, 9 and 10 of 11 (mark 80%). That passes.", "A ferroelectric cell's permittivity is that of one frozen domain. So a dopant or strain that makes it more polar can lower it here, and yet raise it at room temperature, by bringing the Curie point nearer. No such permittivity has a check against measurements.", "A finer k-mesh moved a soft mode's force constant by up to 0.1 eV/Å² in rutile, anatase and SrTiO₃, which is about 3% of a permittivity of 100, and 30% of one of 1,000. Equivalent axes can differ by as much. Four cases were repeated whole on finer meshes, which moved their gaps by under 1%.", "In the first 63 repeats in Quantum ESPRESSO, with other potentials, PBEsol's 1/ε differed by a median 3%. Soft crystals differed more: KTaO₃'s permittivity was about 330 here and 2,500 there, and BaO's 109 and 75.", "A doped cell is one arrangement, and not an average over them. So the arrangement, and the cell's shape, can decide the sign of a change, and of a trend with the share.", "The learned potential slightly favours polar forms. Of the first 135 cells that were searched again from another seed, two ended lower, by 1 and 4 meV per formula unit. "], "doubts": ["Some of these results are doubtful; see the notes after them."], "static_permittivity_along_a_b_c": {"r²SCAN+rVV10": [65.1, 86.8, 25.3], "PBEsol": [75.8, 69.3, 26.7]}, "mean_static_permittivity": {"r²SCAN+rVV10": 59.1, "PBEsol": 57.3}, "principal_static_permittivities": {"r²SCAN+rVV10": [24.8, 65.1, 87.3], "PBEsol": [26.2, 69.8, 75.8]}, "optical_permittivity_along_a_b_c": {"PBEsol on the r²SCAN+rVV10 structure": [6.5, 6.55, 5.96], "PBEsol": [6.48, 6.52, 5.95]}, "along a (the most polarisable axis in PBEsol)": {"static_permittivity's_numerical_range": {"r²SCAN+rVV10": [63.5, 66.9], "PBEsol": [73.1, 79.2]}, "permittivity_between_fields_of_±1_MV_per_cm": {"r²SCAN+rVV10": 63.0, "PBEsol": 69.5}, "polarisation_gained_in_each_field_uC_per_cm2": {"r²SCAN+rVV10": [5.49, 5.49], "PBEsol": [6.07, 6.07]}, "energy_stored_in_each_field_J_per_cm3": {"r²SCAN+rVV10": [2.69, 2.69], "PBEsol": [2.91, 2.91]}}, "soft_mode_along_a_b_c_per_cm": {"r²SCAN+rVV10": [102, 47, 313], "PBEsol": [78, 81, 301]}, "its_share_of_the_ions'_permittivity": {"r²SCAN+rVV10": [0.12, 0.22, 0.17], "PBEsol": [0.19, 0.1, 0.28]}, "the_cell's_lowest_and_highest_optical_vibration_per_cm": {"PBEsol": [53, 871]}, "gap_eV": {"r²SCAN+rVV10": 2.54, "PBEsol": 2.16, "HSE06": 3.69, "dielectric-dependent hybrid": 3.58}, "dielectric-dependent_hybrid's_share_of_exact_exchange": 0.158, "space_group": {"r²SCAN+rVV10": "Pm, barely polar", "PBEsol": "Pm, with a polar distortion", "LDA": "Pmm2, barely polar"}, "a_b_c_A": {"r²SCAN+rVV10": [3.8, 3.79, 9.684], "PBEsol": [3.795, 3.785, 9.722]}, "angles_deg": {"r²SCAN+rVV10": [89.9, 90.0, 90.0], "PBEsol": [89.9, 90.0, 90.0]}, "volume_per_formula_unit_A3": {"r²SCAN+rVV10": 34.87, "PBEsol": 34.91}, "mean_polar_shift_of_Ti_along_a_b_c_A": {"r²SCAN+rVV10": [0.0, 0.004, -0.001], "PBEsol": [0.0, 0.007, 0.0]}, "polarisation_of_the_ions'_shifts_by_formal_charges_uC_per_cm2": {"r²SCAN+rVV10": 0.8, "PBEsol": 1.2}, "what_explains_them_in_r²SCAN+rVV10": {"by_element": {"Ti": {"mean_bond_A": 1.949, "shortest_bond_A": 1.861, "coordination": 5.9, "largest_shift_A": 0.13, "mean_PBEsol_born_charge_along_a_b_c_e": [6.48, 6.45, 5.55]}, "In": {"mean_bond_A": 2.089, "shortest_bond_A": 2.045, "coordination": 5.8, "largest_shift_A": 0.0, "mean_PBEsol_born_charge_along_a_b_c_e": [3.75, 3.88, 3.97]}, "Ta": {"mean_bond_A": 1.962, "shortest_bond_A": 1.904, "coordination": 5.8, "largest_shift_A": 0.04, "mean_PBEsol_born_charge_along_a_b_c_e": [5.94, 7.16, 6.75]}, "O": {"largest_shift_A": 0.2, "mean_PBEsol_born_charge_along_a_b_c_e": [-3.14, -3.17, -2.76]}}, "framework's_bonds": {"ideal": 96, "lost": 0, "new": 0}, "valence_edge": {"over_the_mean_potential_at_the_oxygen_cores_eV": 122.32, "elements'_shares": {"O": 0.96}}, "conduction_edge": {"over_the_mean_potential_at_the_oxygen_cores_eV": 124.87, "elements'_shares": {"Ti": 0.98}}}, "changes": {"from": "anatase TiO₂, stress-free", "1000 over the mean static permittivity": {"r²SCAN+rVV10": -4.1, "PBEsol": -1.8, "methods_agree_on_the_sign": "yes"}, "the permittivity between fields of ±1 MV/cm along the most polarisable axis": {"r²SCAN+rVV10": 5.7, "PBEsol": 6.9, "methods_agree_on_the_sign": "yes"}, "the gap, in eV": {"r²SCAN+rVV10": -0.01, "PBEsol": 0.02, "HSE06": 0.0, "dielectric-dependent hybrid": 0.08, "methods_agree_on_the_sign": "too close to tell"}}, "second_code": {"method": "PBEsol in Quantum ESPRESSO 7.5, with PseudoDojo's norm-conserving potentials at 100 Ry, on VASP's PBEsol structure and k-points. It has its own optical permittivity, Born charges and forces, with the ions free only along VASP's responses to fields. A negative inverse means that this structure is unstable there.", "1000_over_each_principal_static_permittivity": {"VASP": [13.2, 14.3, 38.2], "Quantum ESPRESSO": [14.3, 15.4, 38.3]}, "mean_optical_permittivity": {"VASP": 6.32, "Quantum ESPRESSO": 6.24}, "its_pressure_less_VASP's_GPa": -0.6}, "r²SCAN+rVV10_structure": {"cell_A": [[7.6, 0.0, 0.0], [0.0, 7.58, 0.004], [0.0, 0.005, 9.684]], "fractional_positions": {"Ti": "0.0012 0.9996 0.9988; 0.2500 0.2542 0.4937; 0.0011 0.2453 0.2503; 0.2500 0.0005 0.7463; 0.0034 0.4997 0.0136; 0.2500 0.7565 0.4944; 0.0013 0.7524 0.2505; 0.4988 0.9996 0.9988; 0.7500 0.2461 0.4926; 0.4989 0.2453 0.2503; 0.7500 0.9999 0.7521; 0.4966 0.4997 0.0136; 0.7500 0.7543 0.4927; 0.4987 0.7524 0.2505", "In": "0.2500 0.5002 0.7497", "Ta": "0.7500 0.4998 0.7537", "O": "0.9997 0.9994 0.2076; 0.2500 0.2371 0.6950; 0.9980 0.2479 0.4537; 0.2500 0.9999 0.9547; 0.2500 0.0006 0.5315; 0.9978 0.2472 0.0458; 0.2500 0.2480 0.2876; 0.9984 0.9998 0.7943; 0.9968 0.4995 0.2126; 0.2500 0.7631 0.6950; 0.9982 0.7524 0.4539; 0.2500 0.4997 0.9786; 0.2500 0.5000 0.5244; 0.9979 0.7520 0.0459; 0.2500 0.7518 0.2878; 0.9911 0.4999 0.8073; 0.5003 0.9994 0.2076; 0.7500 0.2482 0.7049; 0.5020 0.2479 0.4537; 0.7500 0.9997 0.9555; 0.7500 0.0000 0.5426; 0.5022 0.2472 0.0458; 0.7500 0.2460 0.2921; 0.5016 0.9998 0.7943; 0.5032 0.4995 0.2126; 0.7500 0.7516 0.7049; 0.5018 0.7524 0.4539; 0.7500 0.4997 0.9664; 0.7500 0.5000 0.5433; 0.5021 0.7520 0.0459; 0.7500 0.7527 0.2923; 0.5089 0.4999 0.8073"}}, "notes_on_the_results": {"doubts": ["The cell has a polar distortion in r²SCAN+rVV10 and PBEsol but not in the LDA, so their static permittivities may lie on opposite sides of a polar instability.", "In PBEsol the cell is polar, so its permittivity may be a frozen ferroelectric's, and far from that at room temperature."]}, "run_times": ["a search with the learned potential PET-MAD (48 atoms): 198 s on 16 vCPUs (AMD EPYC).", "a search with the learned potential PET-MAD (48 atoms): 228 s on 32 vCPUs (AMD EPYC).", "PBEsol permittivity and Born charges by perturbation theory in Quantum ESPRESSO (48 atoms): 2,155 s on 32 vCPUs (AMD EPYC).", "PBEsol forces on displaced atoms in Quantum ESPRESSO, 3 runs (48 atoms): 485 to 577 s each on 32 vCPUs (AMD EPYC)."]}